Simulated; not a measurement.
{"formula": "Sc2Si", "space_group": "P4/nmm", "property": "plasma frequency and Fermi velocity", "method": {"name": "r²SCAN", "program": "The DFT code and BoltzTraP2 26.3.1", "known_error": "In our tests on 28 metals, its plasma frequencies missed the measured ones by 13% in the median and were mostly too high, most of all in the magnets Fe and FeSn, at 1.7 and 2.6 times the measured."}, "notes": ["BoltzTraP2 interpolated the bands from 405 irreducible k-points. The sums over the Fermi surface are at 300 K, without spin–orbit coupling. The plasma frequency is Drude's, unscreened. All electrons are taken to have one mean free path λ, which isn't calculated. Correlations that make electrons heavier are left out."], "structure": {"origin_choice": 2, "cell": {"a": 4.055, "c": 7.406}, "sites": [["Sc", "2a", 0.75, 0.25, 0], ["Sc", "2c", 0.25, 0.25, 0.3537], ["Si", "2c", 0.25, 0.25, 0.7301]], "relaxed_in": "r²SCAN", "starting_structure": "a calculated one from the Alexandria database"}, "values": {"plasma_frequency_eV": 2.28, "rms_fermi_velocity_1e5_m_per_s": 2.43, "resistivity_times_mean_free_path_1e-16_ohm_m2": 25.3, "lowest_plasma_frequency_eV": 2.23, "highest_plasma_frequency_eV": 2.31, "resistivity_times_mean_free_path_along_best_axis_1e-16_ohm_m2": 23.7, "resistivity_times_mean_free_path_along_worst_axis_1e-16_ohm_m2": 29.1}, "ground_state": {"method": "r²SCAN", "program": "dft", "energy_above_hull_meV_per_atom": 67, "magnetic_order": "none"}, "notes_on_the_results": {"notes": ["The plasma frequency is 2.31 eV in the ab plane and 2.23 along c, with a root mean square of 2.28. On their own k-mesh, these sums have 0.69 states per eV and atom at the Fermi level.", "The resistivity times λ is 23.7 × 10⁻¹⁶ Ω m² in the ab plane and 29.1 along c, with a harmonic mean of 25.3."]}, "run_times": {"this_property": ["r²SCAN single point with band energies, 2 runs (6 atoms, 384 k-points): 10 s (bands at 72 k-points) and 13 s (bands at 168 k-points) on 4 vCPUs (AMD EPYC).", "r²SCAN single point with band energies, 3 runs (6 atoms, 384 k-points): from 6 s to 7 s (both of those: bands at 320 k-points) on 16 vCPUs (AMD EPYC), summing to 20 s.", "BoltzTraP2, band interpolation and Boltzmann transport, 3 runs (6 atoms, 5 bands): from 3 s (72 irreducible k-points) to 5 s (405 irreducible k-points) on 4 vCPUs (AMD EPYC), summing to 12 s.", "Together these used 7.7 vCPU-minutes."]}}